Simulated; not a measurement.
{"material": "amorphous SiO₂/largely crystalline HfO₂ with an oxide layer of 75% Pa and 25% Ga", "family": "dipole layers between amorphous silica and largely crystalline hafnia", "design": {"dopant": "Pa", "codopant": "Ga", "share": 25}, "added_cations_1e14_per_cm2": {"Ga": 1.81, "Pa": 5.44}, "method": "Learned potentials made this structure. NEP89 quenched the two films, and PET-MAD relaxed them, and then, with every mass set to 25 u, melted the middle of the stack at 5000 K, held it at 3200 K for 4.5 ps, cooled it to 1400 K in 9 ps and then to 100 K, and relaxed it. r²SCAN at 500 eV (PAW, Γ point, dipole correction) then relaxed it for up to 12 steps, towards 0.12 eV/Å. Atoms tagged 0 stayed where the potentials put them, and those tagged 2 moved as one body. The undoped stacks' and crystalline oxides' values were calculated beforehand in the DFT code, with the same PAW files. A threshold shift is the vacuum step of a blank, which is the same stack with a layer of HfO₂, less this stack's.", "check_against_measurements": "This method missed its check: for six elements, differences between mean shifts were 0.32 V off, where 0.25 was allowed and predicting no change gives 0.44. That supports a large change's direction, and not its size. The other quantities are unchecked. No measured shift was compared for Ga. No measured shift was compared for Pa.", "limits": "There is no silicon channel, gate metal or fixed charge, and the layer was put at the interface by hand. The potentials have no explicit long-range electrostatics. PET-MAD's energies favour large dipoles more than r²SCAN's do, so it probably exaggerates differences between layers. The slab's free faces can set its gap. The melt's height is fixed by an assumed volume for each oxide, which the added thickness mostly repeats.", "note": "This is one small glass. Its step scatters from glass to glass by 0.6 to 1.2 V, depending on the layer, so only the mean of many is a prediction. A state's shares are as the DFT code divides it among the atoms, and another division would give other shares.", "zero_of_the_shifts": "The blank only adds HfO₂ to HfO₂, which should shift nothing, yet its vacuum step lies 0.26 ± 0.05 V from that of the stack with no layer, for an unknown cause. So the zero of these shifts is unsure by about that much, and those from the blank were mostly more negative than the measured ones. This layer's mean shift is negative from the blank and positive from the stack with no layer, so the calculation doesn't show which way it moves a threshold.", "threshold_shift_of_all_cells_V": {"mean": -0.136, "standard_error": 0.065, "cells": 128, "mean_from_the_stack_with_no_layer": 0.129}, "r2SCAN": {"vacuum_step_hafnia_less_silica_eV": -1.136, "slab_gap_eV": 2.844, "highest_filled_state_shares": {"Si": 0.01, "O": 0.94, "Hf": 0.03, "Ga": 0.01, "Pa": 0.01}, "lowest_empty_state_shares": {"Si": 0.0, "O": 0.08, "Hf": 0.0, "Ga": 0.0, "Pa": 0.91}, "threshold_shift_V": -0.105, "largest_force_left_eV_per_angstrom": 0.095, "dopants": {"Ga": {"effective_coordination_number": 4.33, "oxygen_bond_angstrom": 1.918, "share_of_its_oxygens_on_Si": 0.11, "share_of_its_oxygens_on_Hf": 0.78}, "Pa": {"effective_coordination_number": 5.4, "oxygen_bond_angstrom": 2.177, "share_of_its_oxygens_on_Si": 0.41, "share_of_its_oxygens_on_Hf": 0.52}}, "Si_O_Si_bridges": 41, "oxygens_on_one_Si": 14, "O_O_bonds": 0}, "structure_from_the_learned_potentials": {"cell_angstrom": [10.5, 10.5, 29.0], "elements": "Si Si O O O O Si Si O Si Si Si O O Si O O O O O Si Si Si O Si Si O O Si Si O Si O O O O O Si Si O O O O O O O O O O O Si O Si O O O Si O O O Si O O O O O O O O Si Si O O O O O Hf Hf Hf O O O Hf O O O O O Hf O Hf O Hf O O O O Hf O O Hf O Hf Hf Hf O O Hf Hf O Hf O O O O O Hf O O O O O Hf Hf Hf O Hf O Hf O O O O O O Hf O O O O O Hf O Hf Ga O O O O O Pa Pa O O O O Pa O O Pa Pa O O O Pa O O O Ga O", "tags": "11101110100010000010101010011111000100001110011001001010010111100110010111211111121212222121212112221222111211222212111221212112221111222222112111111111111111111111111111", "positions_angstrom": [[10.198, 9.184, 13.543], [7.962, 1.199, 9.088], [1.885, 5.695, 9.462], [2.651, 1.291, 7.109], [0.667, 0.95, 18.196], [3.618, 0.446, 14.212], [6.066, 7.493, 13.884], [8.625, 1.405, 6.0], [9.265, 9.806, 14.765], [2.862, 2.906, 7.04], [1.826, 6.92, 8.392], [10.411, 3.842, 5.95], [6.51, 5.25, 10.883], [6.499, 3.457, 7.273], [7.624, 4.631, 7.317], [4.256, 3.054, 6.118], [7.015, 5.874, 6.493], [8.949, 10.359, 5.577], [6.137, 7.533, 12.248], [7.37, 8.236, 5.451], [9.258, 0.8, 11.861], [3.783, 0.12, 7.147], [2.433, 4.215, 9.789], [3.461, 9.398, 6.116], [4.848, 5.321, 15.524], [7.291, 8.768, 8.658], [8.755, 1.414, 7.643], [0.217, 5.08, 12.649], [9.133, 5.006, 12.441], [7.49, 4.084, 10.199], [0.24, 1.52, 12.007], [3.699, 3.257, 12.266], [2.096, 7.242, 5.246], [6.136, 8.044, 7.768], [7.091, 1.838, 5.514], [7.499, 7.52, 14.562], [9.135, 4.276, 6.863], [0.604, 6.722, 5.734], [6.324, 7.329, 6.304], [3.176, 3.6, 8.498], [8.189, 2.942, 16.129], [9.395, 9.7, 12.224], [7.167, 2.539, 9.689], [7.843, 4.937, 8.881], [9.776, 2.42, 5.368], [7.385, 7.838, 9.992], [1.714, 8.342, 9.22], [1.421, 3.504, 6.533], [3.222, 7.095, 7.569], [8.699, 3.929, 11.279], [3.409, 7.758, 6.091], [8.639, 8.682, 7.698], [7.117, 6.773, 11.201], [4.869, 7.239, 5.582], [3.361, 9.376, 11.172], [10.0, 7.893, 5.469], [8.78, 8.806, 6.05], [1.658, 0.43, 9.973], [7.026, 10.352, 8.905], [8.534, 6.439, 11.943], [1.468, 1.704, 10.952], [5.222, 2.877, 12.621], [1.278, 3.119, 10.166], [5.224, 0.85, 6.922], [3.758, 9.966, 8.608], [8.466, 4.476, 13.863], [3.509, 4.264, 11.004], [0.204, 5.249, 5.113], [0.657, 6.54, 7.351], [2.628, 9.617, 9.751], [5.748, 2.313, 6.401], [9.006, 0.854, 10.26], [3.99, 9.168, 16.774], [6.185, 9.526, 20.224], [7.874, 2.442, 23.882], [8.553, 7.225, 18.828], [7.042, 5.864, 18.137], [4.608, 4.328, 19.769], [4.777, 7.664, 19.858], [0.941, 9.472, 20.074], [0.932, 2.485, 20.227], [2.624, 5.947, 23.875], [10.329, 7.781, 19.594], [10.316, 2.445, 23.824], [8.568, 5.987, 16.528], [7.876, 5.941, 23.877], [2.617, 9.446, 23.879], [10.269, 7.698, 21.868], [9.02, 7.694, 23.454], [1.411, 7.271, 18.054], [6.433, 9.442, 22.354], [0.504, 5.126, 15.643], [9.021, 0.691, 23.456], [0.441, 5.922, 20.192], [7.547, 4.189, 22.065], [5.94, 4.025, 18.291], [8.391, 4.379, 18.72], [3.768, 0.693, 23.454], [5.02, 0.692, 21.87], [7.549, 0.69, 22.068], [2.186, 2.482, 18.508], [5.02, 7.691, 21.867], [3.768, 7.695, 23.451], [3.77, 4.194, 23.456], [9.939, 0.684, 19.808], [8.587, 0.933, 18.115], [3.63, 6.11, 19.864], [1.184, 5.947, 22.348], [5.77, 9.983, 16.308], [6.204, 5.878, 20.178], [6.434, 5.941, 22.353], [7.548, 7.693, 22.066], [5.02, 4.192, 21.871], [10.271, 0.693, 21.869], [6.056, 7.758, 18.358], [10.316, 5.946, 23.821], [1.825, 5.412, 17.327], [3.223, 5.418, 15.824], [3.134, 4.279, 18.301], [2.298, 7.697, 22.06], [2.299, 0.696, 22.063], [3.633, 9.292, 19.586], [6.433, 2.439, 22.354], [7.362, 2.549, 18.608], [1.181, 9.447, 22.349], [8.167, 1.521, 12.822], [4.776, 0.666, 19.669], [10.312, 9.447, 23.824], [1.184, 2.445, 22.351], [2.622, 2.446, 23.88], [6.209, 2.255, 20.217], [5.309, 8.844, 14.4], [6.307, 0.963, 15.136], [2.427, 7.799, 14.864], [5.058, 9.442, 23.822], [9.021, 4.19, 23.452], [5.064, 2.442, 23.828], [5.066, 5.946, 23.827], [7.869, 9.442, 23.887], [2.298, 4.195, 22.065], [3.26, 0.797, 18.16], [10.056, 4.082, 19.795], [10.27, 4.191, 21.866], [8.908, 7.88, 15.888], [7.48, 8.898, 18.883], [0.018, 2.08, 14.987], [8.935, 9.454, 19.88], [5.088, 6.205, 14.153], [1.186, 9.803, 13.349], [5.393, 3.813, 15.215], [1.686, 5.985, 13.924], [3.224, 8.976, 13.289], [8.857, 2.384, 20.089], [0.596, 3.961, 18.072], [2.558, 7.066, 12.439], [10.249, 7.657, 14.155], [6.831, 2.684, 14.142], [3.683, 2.45, 19.959], [2.349, 2.626, 16.397], [9.817, 0.629, 16.397], [2.079, 1.75, 14.612], [10.157, 9.028, 17.233], [5.713, 6.011, 16.652], [1.452, 0.011, 15.936], [2.227, 9.468, 17.772], [7.54, 9.17, 16.868], [2.811, 1.883, 11.894], [5.916, 0.752, 17.974], [9.198, 4.453, 15.681], [2.836, 3.826, 13.541]]}, "structure_after_r2SCAN": {"cell_angstrom": [10.5, 10.5, 29.0], "elements": "Si Si O O O O Si Si O Si Si Si O O Si O O O O O Si Si Si O Si Si O O Si Si O Si O O O O O Si Si O O O O O O O O O O O Si O Si O O O Si O O O Si O O O O O O O O Si Si O O O O O Hf Hf Hf O O O Hf O O O O O Hf O Hf O Hf O O O O Hf O O Hf O Hf Hf Hf O O Hf Hf O Hf O O O O O Hf O O O O O Hf Hf Hf O Hf O Hf O O O O O O Hf O O O O O Hf O Hf Ga O O O O O Pa Pa O O O O Pa O O Pa Pa O O O Pa O O O Ga O", "tags": "11101110100010000010101010011111000100001110011001001010010111100110010111211111121212222121212112221222111211222212111221212112221111222222112111111111111111111111111111", "positions_angstrom": [[10.27, 9.038, 13.416], [7.964, 1.188, 9.074], [1.889, 5.69, 9.456], [2.651, 1.291, 7.109], [0.649, 0.755, 18.035], [3.621, 0.286, 14.101], [6.106, 7.314, 13.812], [8.625, 1.405, 6.0], [9.318, 9.627, 14.632], [2.862, 2.906, 7.04], [1.826, 6.92, 8.392], [10.411, 3.842, 5.95], [6.47, 5.2, 10.838], [6.499, 3.457, 7.273], [7.624, 4.631, 7.317], [4.256, 3.054, 6.118], [7.015, 5.874, 6.493], [8.949, 10.359, 5.577], [6.123, 7.463, 12.184], [7.37, 8.236, 5.451], [9.317, 0.71, 11.797], [3.783, 0.12, 7.147], [2.43, 4.211, 9.784], [3.461, 9.398, 6.116], [4.878, 5.148, 15.409], [7.291, 8.768, 8.658], [8.755, 1.414, 7.643], [0.216, 4.979, 12.576], [9.125, 4.906, 12.395], [7.458, 4.043, 10.165], [0.284, 1.458, 11.989], [3.749, 3.18, 12.203], [2.096, 7.242, 5.246], [6.136, 8.044, 7.768], [7.091, 1.838, 5.514], [7.553, 7.281, 14.443], [9.135, 4.276, 6.863], [0.604, 6.722, 5.734], [6.324, 7.329, 6.304], [3.176, 3.6, 8.498], [8.237, 2.775, 16.051], [9.488, 9.603, 12.1], [7.137, 2.507, 9.65], [7.843, 4.937, 8.881], [9.776, 2.42, 5.368], [7.406, 7.814, 9.974], [1.684, 8.344, 9.191], [1.421, 3.504, 6.533], [3.222, 7.095, 7.569], [8.656, 3.838, 11.246], [3.409, 7.758, 6.091], [8.639, 8.682, 7.698], [7.115, 6.711, 11.141], [4.869, 7.239, 5.582], [3.338, 9.314, 11.13], [10.0, 7.893, 5.469], [8.78, 8.806, 6.05], [1.64, 0.411, 9.918], [7.026, 10.352, 8.905], [8.519, 6.339, 11.894], [1.485, 1.678, 10.902], [5.28, 2.782, 12.512], [1.274, 3.11, 10.157], [5.224, 0.85, 6.922], [3.758, 9.966, 8.608], [8.486, 4.33, 13.817], [3.518, 4.236, 10.989], [0.204, 5.249, 5.113], [0.657, 6.54, 7.351], [2.613, 9.6, 9.718], [5.748, 2.313, 6.401], [9.048, 0.847, 10.211], [3.971, 9.022, 16.667], [6.198, 9.317, 20.09], [7.875, 2.228, 23.74], [8.575, 7.013, 18.747], [7.08, 5.662, 18.025], [4.627, 4.114, 19.628], [4.79, 7.462, 19.712], [0.958, 9.274, 19.903], [0.935, 2.272, 20.076], [2.625, 5.732, 23.734], [10.348, 7.565, 19.487], [10.316, 2.23, 23.683], [8.654, 5.823, 16.436], [7.877, 5.726, 23.735], [2.618, 9.231, 23.738], [10.27, 7.483, 21.726], [9.021, 7.48, 23.313], [1.441, 7.097, 17.957], [6.434, 9.227, 22.213], [0.571, 5.006, 15.526], [9.022, 0.477, 23.315], [0.474, 5.7, 20.05], [7.547, 3.974, 21.923], [5.964, 3.826, 18.154], [8.416, 4.178, 18.597], [3.768, 0.479, 23.313], [5.02, 0.478, 21.728], [7.55, 0.475, 21.927], [2.204, 2.282, 18.365], [5.021, 7.477, 21.726], [3.768, 7.48, 23.31], [3.771, 3.98, 23.315], [9.948, 0.476, 19.673], [8.577, 0.706, 18.003], [3.643, 5.904, 19.67], [1.185, 5.732, 22.207], [5.798, 9.778, 16.215], [6.21, 5.682, 20.033], [6.435, 5.726, 22.212], [7.548, 7.479, 21.925], [5.02, 3.978, 21.73], [10.272, 0.479, 21.727], [6.084, 7.576, 18.204], [10.317, 5.732, 23.68], [1.87, 5.24, 17.254], [3.269, 5.3, 15.743], [3.172, 4.051, 18.147], [2.298, 7.483, 21.919], [2.3, 0.482, 21.922], [3.642, 9.07, 19.426], [6.434, 2.225, 22.213], [7.377, 2.346, 18.495], [1.182, 9.232, 22.208], [8.202, 1.385, 12.762], [4.762, 0.453, 19.543], [10.312, 9.232, 23.682], [1.185, 2.231, 22.21], [2.623, 2.231, 23.739], [6.207, 2.051, 20.078], [5.353, 8.645, 14.376], [6.422, 0.775, 15.058], [2.442, 7.642, 14.73], [5.059, 9.227, 23.68], [9.022, 3.976, 23.31], [5.065, 2.227, 23.687], [5.067, 5.731, 23.686], [7.87, 9.228, 23.746], [2.299, 3.981, 21.923], [3.236, 0.584, 18.082], [10.077, 3.869, 19.66], [10.271, 3.977, 21.725], [8.977, 7.694, 15.739], [7.506, 8.69, 18.768], [0.012, 1.921, 14.905], [8.951, 9.244, 19.771], [5.114, 6.022, 14.028], [1.259, 9.677, 13.265], [5.422, 3.635, 15.095], [1.753, 5.82, 13.818], [3.285, 8.827, 13.22], [8.868, 2.18, 19.957], [0.622, 3.782, 17.926], [2.601, 6.932, 12.367], [10.322, 7.499, 13.993], [6.856, 2.506, 14.059], [3.686, 2.254, 19.828], [2.401, 2.416, 16.245], [9.774, 0.458, 16.281], [2.046, 1.581, 14.475], [10.213, 8.851, 17.081], [5.807, 5.815, 16.496], [1.41, -0.088, 15.806], [2.186, 9.29, 17.625], [7.604, 8.988, 16.712], [2.851, 1.822, 11.812], [5.908, 0.55, 17.854], [9.272, 4.277, 15.605], [2.891, 3.706, 13.497]]}, "run_times": ["melt and quench of 2 cells with the learned potential PET-MAD, 64 runs (170 atoms): 2,707 to 6,638 s each on 4 vCPUs (AMD EPYC, Intel Xeon).", "r²SCAN relaxation, 128 runs (170 atoms): 291 to 1,567 s each on 16 vCPUs (AMD EPYC, Intel Xeon).", "HSE06 single point, 4 runs (170 atoms): 476 to 1,054 s each on 16 vCPUs (AMD EPYC, Intel Xeon)."]}